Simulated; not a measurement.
{"formula": "Rb4Sm3NpS8", "space_group": "R-3m", "property": "relaxed structure and formation energy", "method": {"name": "r²SCAN+rVV10", "program": "our DFT code", "known_error": "On compounds of Pa to Cm in our tests, with or without rVV10, it missed over 50 measured formation enthalpies by 0.07 to 0.08 eV per atom and 147 volumes by 2.2% on average."}, "notes": ["A learned potential took the relaxation's first steps, and DFT finished it. No distortion of lower symmetry was looked for, except any that an order of spins or orbitals brings, so the crystal may be unstable against one.", "The values with spin–orbit coupling rest on a further run, with no atom moved and the spins started along c. All the others leave it out. With Pa to Cm we haven't tested the coupling's effect on the formation energy against measurement, and it can differ much between functionals and between programs.", "The hull is built from a list of measured and predicted phases of these elements, in the same method. Most of those were relaxed by a learned potential and then loosely by DFT, which in a few left the potential's cell as it was.", "A label such as Rb1 counts that element's sites, in the structure's order.", "The formation energy is relative to bcc Rb, rhombohedral Sm, α-Np and orthorhombic S₈.", "Our list of phases has no other structure of this formula, so none was compared.", "Sm is calculated as trivalent, with its 4f electrons held in the core, so their moment and levels are left out. Its PAW file is pslibrary's, regenerated with an added f projector that was set by agreement with VASP.", "Holding 4f in the core leaves false steps in formation energy from one lanthanide to the next. The energy above the hull mostly cancels these steps. A frozen 4f shell overstates the lanthanides' contraction. In our r²SCAN tests against measured cells, insulators' volumes were typically 2% too large with Pr or Nd and 1 to 2% too small with Dy to Tm, against 0.5% too large with Y, La or Lu. Sm's empty 4f level may really lie below the conduction band, and narrow the gap.", "A partly filled 5f shell has several states in r²SCAN, and a calculation can end in one that is up to 0.1 eV per atom above the lowest, with another gap and another ranking of the magnetic orders.", "The moments on neptunium are the spins alone, without the orbital moment, which opposes the spin and is usually as large or larger. The real moments on neptunium, and their order, may be quite different, or they may vanish.", "Neptunium has no stable isotope, so this crystal is radioactive.", "In our tests on compounds of Th, Pa and U, spin–orbit coupling's change in the formation energy was up to 0.08 eV per atom more positive in VASP than in our DFT code.", "With spin–orbit coupling a gap in r²SCAN+rVV10 is usually too narrow, so it needn't be nearer the real one than the gap without.", "Its values with spin–orbit coupling are our DFT code's without it, plus the changes that VASP finds in r²SCAN, since our DFT code can't add it with our PAW files that hold 4f electrons in the core.", "r²SCAN+rVV10 can choose the wrong magnetic order, or give one to a crystal that really has none."], "caution": "Some of these results are doubtful; see the notes after them.", "values": {"formation_energy_eV_per_atom": -2.098, "energy_above_hull_meV_per_atom": 0, "band_gap_eV": 0.89, "density_g_per_cm3": 4.72, "volume_Å3_per_atom": 28.28, "magnetic_order_without_4f_moments": "ferromagnetic", "kind_of_order_is_decided_in_this_method": false, "net_moment_without_4f_moments_μB_per_formula_unit": 4.0, "formation_energy_with_spin_orbit_eV_per_atom": -2.076, "band_gap_with_spin_orbit_eV": 0.73, "dimensions_of_bonding": 3, "is_polar": false, "nearest_neighbours_Å": {"Sm–S": 2.82, "Np–S": 2.83, "Rb–S": 3.32}, "neighbours": {"Rb1": "6 S at 3.32 Å [RbS₆ octahedron, angles 77 to 103°]", "Rb2": "6 S (2 at 3.32 and 4 at 3.33 Å) [RbS₆ octahedron, angles 77 to 103°]", "Sm": "6 S (4 at 2.82 and 2 at 2.83 Å) [SmS₆ octahedron, angles 86 to 94°]", "Np": "6 S at 2.83 Å [NpS₆ octahedron, angles 86 to 94°]", "S1": "3 Sm at 2.83 Å and 3 Rb at 3.32 Å", "S2": "2 Sm at 2.82 Å, 1 Np at 2.83 Å and 3 Rb (1 at 3.32 and 2 at 3.33 Å)"}, "lowest_mixture_of_other_formulas": [{"formula": "RbSmS2", "space_group": "R-3m", "share_of_atoms": 0.75, "formation_energy_eV_per_atom": -2.156, "structure_is_from": "the Materials Project"}, {"formula": "RbNpS2", "space_group": "R-3m", "share_of_atoms": 0.25, "formation_energy_eV_per_atom": -1.922, "structure_is_from": "Alexandria"}], "energy_above_that_mixture_meV_per_atom": -1}, "structure": {"cell": {"a": 8.283, "c": 22.849}, "sites": [["Rb", "3a", 0, 0, 0], ["Rb", "9e", 0.5, 0, 0], ["Sm", "9d", 0.5, 0, 0.5], ["Np", "3b", 0, 0, 0.5], ["S", "6c", 0, 0, 0.2326], ["S", "18h", 0.1673, 0.8327, 0.5657]], "relaxed_in": "r²SCAN+rVV10", "before_relaxation": {"source": "a calculated one from the Alexandria database", "space_group": "R-3m", "cell": {"a": 8.339, "c": 23.086}, "sites": [["Rb", "3a", 0, 0, 0], ["Rb", "9e", 0.5, 0, 0], ["Sm", "9d", 0.5, 0, 0.5], ["Np", "3b", 0, 0, 0.5], ["S", "6c", 0, 0, 0.232], ["S", "18h", 0.1658, 0.8342, 0.5646]]}}, "notes_on_the_results": {"notes": ["Through its 6 S, Sm shares edges with 4 Sm and 2 Np. Through its 6 S, Np shares edges with 6 Sm. That count leaves out Rb.", "The magnetic order is undecided, since the lowest states are too close to rank with confidence.", "The gap depends on the order: in r²SCAN+rVV10 and on the same k-points, another state, with opposed spins and no net moment, has a gap that is 0.08 eV wider.", "Whether the band gap is direct is left open, since the calculated cell is nearly 4 copies of a smaller one, whose bands it folds together. r²SCAN puts the filled 5f levels of neptunium too high and the empty ones too low, so the real gap may be much wider than r²SCAN's.", "In VASP's r²SCAN, the gap with spin–orbit coupling is 0.71 eV, against 0.87 eV without it. Its band edges weren't searched for again with spin–orbit coupling, so its gap with that may be too wide."]}, "run_times": {"relaxation_and_ground_state": ["The learned potential PET-OMat, first guess at the structure, which DFT may not use (16 atoms): 8 s on 4 vCPUs (AMD EPYC).", "Our DFT code, r²SCAN+rVV10 single point, 3 runs (16 atoms, spin-polarised): from 31 s (32 k-points, light settings) to 50 s (25 k-points) on 4 vCPUs (AMD EPYC), summing to 1.9 min.", "Our DFT code, r²SCAN+rVV10 single point, 9 runs (spin-polarised): from 15 s (16 atoms, 4×4×4 k-mesh, light settings) to 2.3 min (64 atoms, 16 k-points, light settings) on 16 vCPUs, summing to 7.3 min.", "Our DFT code, r²SCAN+rVV10 relaxation (16 atoms, 50 k-points, spin-polarised, 5 steps): 53 s on 16 vCPUs (AMD EPYC).", "Our DFT code, r²SCAN+rVV10 single point with band energies, 2 runs (16 atoms, 98 k-points, spin-polarised): 26 s (bands at 3 k-points) and 33 s (bands at 50 k-points) on 16 vCPUs (AMD EPYC)."]}}